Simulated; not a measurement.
{"formula": "BAs", "space_group": "F-43m", "property": "the optical frequencies, with the atoms that move in each", "method": {"name": "lattice dynamics at Γ, starting from the crystal as relaxed in revTPSS", "program": "VASP 6.6.1", "run_in": "revTPSS", "as_run": ["VASP calculated the vibrations at Γ from displacements in revTPSS, for the relaxed crystal."], "in_general": "The harmonic frequencies at the zone centre of the primitive cell are calculated in the ground state's own method and magnetic order, for a metal or an insulator. They leave out the longitudinal shift, anharmonicity and the rest of the zone, so they can't show that a crystal is stable. Against 15 or more crystals' measurements, r²SCAN's and HSE06's highest frequency was typically 2 or 3% off, more if soft. Our DFT code gives the force constants, or VASP the forces on displaced atoms, from which our own scripts take them. The scripts impose the crystal's symmetry and the acoustic sum rule, and find the modes."}, "notes": ["VASP calculated the vibrations at Γ from displacements in revTPSS, for the relaxed crystal."], "values": {"lowest_optical_vibration_at_Γ_in_cm⁻¹": 686, "highest_vibration_at_Γ_without_the_longitudinal_shift_in_cm⁻¹": 686}, "structure": {"cell": {"a": 4.77}, "sites": [["B", "4a", 0, 0, 0], ["As", "4c", 0.25, 0.25, 0.25]], "relaxed_in": "revTPSS", "starting_structure": "a measured one from the Crystallography Open Database"}, "notes_on_the_results": {"notes": ["Optical vibrations at Γ in cm⁻¹: 686 (×3). Its kinetic energy is 87% B and 13% As. In a polar crystal these are the transverse frequencies.", "Each element's frequency in cm⁻¹, if one of its atoms moved in every primitive cell, all in step, with the other atoms held, as a root mean square over sites and directions: B 641 and As 243. That leaves out the forces between an atom and its own copies, the nearest 3.4 Å away, so an atom that moved alone could be far faster. The root mean square of all the frequencies at Γ, with the three acoustic ones as zero, is 485 cm⁻¹."]}, "run_times": {"this_calculation": ["VASP, revTPSS forces in one displaced cell for Γ phonons, 2 runs (2 atoms, 7×7×7 k-mesh): 15 to 20 s each on 16 vCPUs."]}}